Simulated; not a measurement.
{"material": "Imm2 Cu₂GeTe₃(010) on Pmmn TaNi₃(010)", "family": "joints between two conductors", "design": {"substrate": "TaNi3", "film": "Cu2GeTe3", "fit": 1}, "method": "One abrupt interface between two stoichiometric slabs in vacuum, at 0 K, with the film strained to the substrate. Indices are on the axes of each space group's standard setting. Each crystal was relaxed beforehand in r²SCAN+rVV10 in VASP. The learned potential PET-MAD ranked its faces and endings, and with D3 chose the arrangement, and but for magnetic metals and some other magnets set the film's thinning and inner displacements and each slab's far face, which DFT holds as they are. r²SCAN+rVV10 in our DFT code (PAW, 480 eV, dipole correction) relaxed up to 6 Å on each side of the interface, and the same atoms of each slab alone, for up to three pairs of endings. The values are those of the pair with the highest work of separation less the cost of its two cuts, which is the potential's less what the bare slabs gain in DFT.", "check_against_measurements": {"summary": "The works were compared with published values for 30 pairs. The 6 pairs of solid elements, whose values rest on estimated surface energies, were 0.27 J/m² off (root mean square), but the 24 of a metal on a carbide, nitride or boride, mostly measured as liquid drops and then raised by 28% (the median by which the solid metals' calculated surface energies exceed their liquids' measured surface tensions), were 1.3 J/m² too high on average, and their differences hardly beat predicting none (1.15 against 1.26 J/m²). The work functions of 41 faces, nearly all of elements, were 0.31 eV off, and 0.11 eV too low on average. Works between other compounds, and the distance, are unchecked. About a fifth of the library was added after this comparison: most of its magnets, ordered alloys and semimetals, every crystal of over 24 atoms, and those with Pr, Nd or a noble gas.", "properties": {"work of separation": {"bar": "missed, with an error in a change of 1.18 J/m², against a bar of 0.45 and 1.44 for predicting no change", "least_change_taken_as_resolved": "1.45 J/m²"}, "contact potential": {"bar": "missed, with an error in a change of 0.41 eV, against a bar of 0.30 and 0.82 for predicting no change", "least_change_taken_as_resolved": "0.45 eV"}}}, "warnings": ["Nothing tests how far the two crystals would react in time, or whether this interface could be grown. Other faces, endings or oxygen contents can give very different values."], "caution": "Some of these results are doubtful; see the notes after them.", "substrate": {"formula": "TaNi3", "space_group": "Pmmn", "lattice_lengths_A": [4.198, 5.043, 4.493], "face": "(010)", "cells_in_the_ending": 1, "outer_planes_before_relaxing": "Ni₂, TaNi at 1.3 Å, Ni₂ at 2.5 Å", "on_the_relaxed_bare_face": "each element's outermost atom lies at a depth of 0.0 Å for Ni and 1.2 Å for Ta", "bare_work_function_eV": 4.77}, "film": {"formula": "Cu2GeTe3", "space_group": "Imm2", "lattice_lengths_A": [4.28, 12.592, 5.886], "face": "(010)", "cells_in_the_ending": 1, "outer_planes_before_relaxing": "CuTe, GeTe at 2.2 Å", "on_the_relaxed_bare_face": "each element's outermost atom lies at a depth of 0.0 Å for Te, 0.7 Å for Cu and 2.2 Å for Ge", "note": "The lattice lengths are the unstrained crystal's, and the bare levels the strained film's.", "bare_work_function_eV": 4.56}, "fit": "3 cells of Cu₂GeTe₃(010) on 4 of TaNi₃(010), with [100] along [100], in 75.5 Å² and 116 atoms; the film is strained by +1.8% and −1.9% in the plane and −0.1% along its normal", "values": {"work_of_separation_J_per_m2": 2.56, "shortest_distance_across_A": 2.43, "contact_potential_eV": -0.21}, "standard_errors": {"work_of_separation_J_per_m2": 0.1, "contact_potential_eV": 0.45, "shortest_distance_across_A": 0.06}, "definitions": {"work_of_separation_J_per_m2": "The energy to part the interface into two relaxed slabs, with the film still strained.", "shortest_distance_across_A": "The shortest distance between an atom of the substrate and one of the film.", "contact_potential_eV": "The film's work function less the substrate's, on the bare faces that join.", "standard_errors": "Rough allowances for tied endings, a field in a slab, charge in r²SCAN's bands or a semimetal's gap on the k-mesh. They aren't statistical, and leave out the method's own error."}, "search": ["the learned potential PET-MAD, with D3's dispersion, relaxed 48 placings of 3 pairs of endings, and has a work of separation of 2.62 J/m² for this one", "TaNi₃ ends, before relaxing and in one cell of its face, in Ni₂, TaNi at 1.3 Å, Ni₂ at 2.5 Å", "Cu₂GeTe₃ ends, before relaxing and in one cell of its face, in CuTe, GeTe at 2.2 Å"], "other_endings": ["in the same DFT with TaNi₃ ending in TaNi, Ni₂ at 1.3 Å, TaNi at 2.5 Å, which ranks 0.19 J/m² behind: contact potential +0.70 eV and work of separation 2.37 J/m², with a bare work function of 3.87 eV for TaNi₃ and Cu–Ni nearest across (its joined cell's furthest atom, of Cu, moved 2.68 Å; less sure, for a rearranged joined cell)", "in the same DFT with TaNi₃ ending in Ni, TaNi at 1.3 Å, Ni₂ at 2.5 Å (the cut goes through a plane of Ni₂, and leaves it partly filled, with Ni), which ranks 0.58 J/m² behind: contact potential +0.13 eV and work of separation 2.23 J/m², with a bare work function of 4.43 eV for TaNi₃ and Cu–Ni nearest across (its joined cell's furthest atom, of Cu, moved 1.34 Å; less sure, for a rearranged joined cell)", "another pair of endings ties with the first, in this ranking or in the potential's alone, so its values could have come first"], "bonding": "shortest distance across 2.43 Å (Cu–Ni, the film's atom first); contacts within 1.17 times their covalent radii and 0.7 Å of both atoms' shortest: Cu–Ni 17.2 per nm² at 2.43–2.81 Å, Te–Ni 18.6 per nm² at 2.51–2.77 Å, Cu–Ta 2.7 per nm² at 2.65–2.67 Å, Te–Ta 1.3 per nm² at 2.77 Å", "structure": {"cell_A": [[4.198, 0.0, 0.0], [0.0, 17.971, 0.0], [0.0, 0.0, 38.4]], "symbols": "Ta Ni Ni Ni Ta Ni Ni Ni Ta Ni Ni Ni Ta Ni Ni Ni Ta Ni Ni Ni Ta Ni Ni Ni Ta Ni Ni Ni Ta Ni Ni Ni Ta Ni Ni Ni Ta Ni Ni Ni Ta Ni Ni Ni Ta Ni Ni Ni Ta Ni Ni Ni Ta Ni Ni Ni Ta Ni Ni Ni Ta Ni Ni Ni Ta Ni Ni Ni Ta Ni Ni Ni Ta Ni Ni Ni Ta Ni Ni Ni Te Cu Ge Te Cu Te Te Cu Ge Te Cu Te Te Cu Ge Te Cu Te Te Cu Ge Te Cu Te Te Cu Ge Te Cu Te Te Cu Ge Te Cu Te", "substrate_atoms": 80, "positions_from_the_learned_potential_A": [[2.1, 3.85, 7.58], [4.2, 0.77, 7.47], [2.1, 1.55, 8.66], [4.2, 2.94, 8.66], [4.19, 0.68, 9.93], [2.1, 3.68, 9.95], [4.2, 2.96, 11.21], [2.1, 1.54, 11.23], [2.1, 3.82, 12.48], [0.0, 0.81, 12.48], [2.1, 1.53, 13.72], [0.0, 2.95, 13.73], [0.0, 0.68, 15.03], [2.1, 3.68, 14.97], [0.0, 2.97, 16.22], [2.1, 1.54, 16.23], [2.1, 3.78, 17.46], [0.01, 0.84, 17.56], [2.1, 1.52, 18.7], [4.19, 3.01, 18.73], [2.1, 8.34, 7.58], [4.2, 5.26, 7.47], [2.1, 6.04, 8.66], [4.2, 7.43, 8.66], [4.19, 5.17, 9.93], [2.1, 8.18, 9.95], [4.2, 7.45, 11.21], [2.1, 6.03, 11.23], [2.1, 8.31, 12.48], [0.0, 5.31, 12.48], [2.1, 6.03, 13.72], [4.2, 7.46, 13.73], [4.2, 5.18, 15.0], [2.09, 8.18, 14.98], [4.19, 7.47, 16.23], [2.09, 6.04, 16.25], [2.09, 8.27, 17.47], [4.19, 5.35, 17.51], [2.09, 6.01, 18.8], [4.18, 7.56, 18.79], [2.1, 12.84, 7.58], [4.2, 9.75, 7.47], [2.1, 10.54, 8.66], [4.2, 11.92, 8.66], [4.19, 9.67, 9.93], [2.1, 12.67, 9.95], [4.2, 11.95, 11.21], [2.1, 10.53, 11.23], [2.1, 12.8, 12.48], [0.0, 9.8, 12.48], [2.1, 10.53, 13.73], [4.2, 11.95, 13.75], [4.19, 9.68, 15.02], [2.1, 12.67, 15.02], [4.19, 11.96, 16.26], [2.09, 10.54, 16.27], [2.09, 12.8, 17.57], [4.18, 9.81, 17.54], [2.07, 10.49, 18.79], [4.17, 12.07, 18.79], [2.1, 17.33, 7.58], [4.2, 14.24, 7.47], [2.1, 15.03, 8.66], [4.2, 16.42, 8.66], [4.19, 14.16, 9.93], [2.1, 17.16, 9.95], [4.2, 16.44, 11.21], [2.1, 15.02, 11.23], [2.1, 17.3, 12.48], [0.0, 14.29, 12.48], [2.1, 15.0, 13.73], [0.0, 16.43, 13.74], [0.0, 14.16, 15.03], [2.11, 17.14, 14.96], [0.01, 16.43, 16.24], [2.11, 14.98, 16.27], [2.11, 17.28, 17.43], [0.02, 14.3, 17.59], [2.16, 15.06, 18.76], [0.04, 16.48, 18.79], [1.89, 14.44, 30.93], [3.99, 1.29, 30.22], [1.9, 15.67, 28.68], [3.99, 17.35, 28.63], [3.99, 0.88, 26.56], [1.89, 14.28, 26.48], [3.97, 17.35, 24.44], [1.86, 15.88, 24.43], [4.1, 0.76, 22.11], [1.74, 14.37, 22.23], [0.18, 14.21, 20.02], [2.14, 17.35, 20.19], [1.89, 8.45, 30.93], [3.99, 13.28, 30.22], [1.9, 9.68, 28.68], [3.99, 11.36, 28.63], [3.99, 12.86, 26.56], [1.89, 8.29, 26.48], [3.97, 11.45, 24.39], [1.88, 10.07, 24.63], [3.83, 12.62, 21.83], [1.97, 8.3, 22.71], [2.08, 8.18, 20.13], [4.16, 9.96, 20.17], [1.89, 2.46, 30.93], [3.99, 7.28, 30.22], [1.9, 3.69, 28.68], [3.99, 5.37, 28.63], [3.99, 6.87, 26.56], [1.89, 2.3, 26.48], [4.07, 5.22, 24.71], [1.97, 3.89, 24.54], [4.07, 6.65, 22.59], [2.02, 2.54, 22.42], [2.09, 3.59, 20.11], [4.18, 5.33, 20.13]], "relaxed_positions_A": [[2.1, 3.85, 7.58], [4.2, 0.77, 7.47], [2.1, 1.55, 8.66], [4.2, 2.94, 8.66], [4.19, 0.68, 9.93], [2.1, 3.68, 9.95], [4.2, 2.96, 11.21], [2.1, 1.54, 11.23], [2.1, 3.82, 12.48], [0.0, 0.81, 12.48], [2.1, 1.53, 13.74], [0.0, 2.95, 13.74], [0.01, 0.67, 15.02], [2.1, 3.69, 14.99], [0.01, 2.96, 16.24], [2.11, 1.54, 16.22], [2.1, 3.79, 17.48], [0.02, 0.83, 17.56], [2.13, 1.51, 18.71], [4.21, 2.96, 18.75], [2.1, 8.34, 7.58], [4.2, 5.26, 7.47], [2.1, 6.04, 8.66], [4.2, 7.43, 8.66], [4.19, 5.17, 9.93], [2.1, 8.18, 9.95], [4.2, 7.45, 11.21], [2.1, 6.03, 11.23], [2.1, 8.31, 12.48], [0.0, 5.31, 12.48], [2.1, 6.04, 13.74], [4.2, 7.46, 13.74], [4.2, 5.17, 15.0], [2.1, 8.19, 14.98], [4.19, 7.48, 16.23], [2.1, 6.04, 16.24], [2.09, 8.27, 17.48], [4.2, 5.39, 17.52], [2.1, 6.03, 18.8], [4.19, 7.56, 18.84], [2.1, 12.84, 7.58], [4.2, 9.75, 7.47], [2.1, 10.54, 8.66], [4.2, 11.92, 8.66], [4.19, 9.67, 9.93], [2.1, 12.67, 9.95], [4.2, 11.95, 11.21], [2.1, 10.53, 11.23], [2.1, 12.8, 12.48], [0.0, 9.8, 12.48], [2.1, 10.53, 13.74], [4.2, 11.95, 13.74], [4.19, 9.68, 15.01], [2.1, 12.67, 15.02], [4.2, 11.96, 16.24], [2.09, 10.54, 16.26], [2.1, 12.8, 17.56], [4.18, 9.81, 17.54], [2.07, 10.5, 18.77], [4.18, 12.04, 18.74], [2.1, 17.33, 7.58], [4.2, 14.24, 7.47], [2.1, 15.03, 8.66], [4.2, 16.42, 8.66], [4.19, 14.16, 9.93], [2.1, 17.16, 9.95], [4.2, 16.44, 11.21], [2.1, 15.02, 11.23], [2.1, 17.3, 12.48], [0.0, 14.29, 12.48], [2.1, 15.01, 13.75], [0.0, 16.43, 13.74], [0.01, 14.16, 15.02], [2.11, 17.14, 14.97], [0.02, 16.42, 16.25], [2.12, 14.99, 16.27], [2.13, 17.29, 17.44], [0.03, 14.31, 17.6], [2.21, 15.06, 18.77], [0.06, 16.45, 18.81], [1.85, 14.41, 30.99], [3.95, 1.27, 30.28], [1.85, 15.65, 28.74], [3.95, 17.32, 28.69], [3.95, 0.85, 26.62], [1.85, 14.25, 26.53], [3.9, 17.36, 24.5], [1.79, 15.9, 24.53], [4.09, 0.72, 22.17], [1.59, 14.4, 22.36], [0.28, 14.11, 20.01], [2.19, 17.29, 20.2], [1.85, 8.42, 30.99], [3.95, 13.25, 30.28], [1.85, 9.66, 28.74], [3.95, 11.33, 28.69], [3.95, 12.83, 26.62], [1.85, 8.26, 26.53], [3.9, 11.41, 24.46], [1.81, 10.04, 24.67], [3.68, 12.65, 21.97], [1.95, 8.31, 22.74], [2.09, 8.2, 20.12], [4.16, 9.99, 20.18], [1.85, 2.43, 30.99], [3.95, 7.26, 30.28], [1.85, 3.67, 28.74], [3.95, 5.34, 28.69], [3.95, 6.84, 26.62], [1.85, 2.27, 26.53], [4.06, 5.19, 24.76], [1.96, 3.86, 24.6], [4.05, 6.62, 22.62], [2.02, 2.53, 22.46], [2.1, 3.55, 20.13], [4.19, 5.26, 20.1]], "largest_force_eV_per_A": 0.033}, "notes_on_the_results": {"warnings": ["The joined cell has rearranged, moving an atom of Cu in Cu₂GeTe₃ by 2.4 Å, and another search could end elsewhere.", "The crystals have begun to react or mix, and the values include that. These atoms have lost at least half of their shortest bonds to their own crystal, and are bonded to the other: 1 Cu of Cu₂GeTe₃ (from Te to Ni) and 1 Te of Cu₂GeTe₃ (from Cu to Ni)."]}, "run_times": ["structure search with the learned potential PET-MAD and D3 (116 atoms): 368 s on 16 vCPUs (AMD EPYC).", "r²SCAN+rVV10 relaxation of a slab in our DFT code, 7 runs (36 to 116 atoms): 56 to 1,330 s each on 16 vCPUs (AMD EPYC, Intel Xeon).", "r²SCAN+rVV10 single point of a slab in our DFT code, 7 runs (36 to 116 atoms): 41 to 386 s each on 16 vCPUs (AMD EPYC)."]}